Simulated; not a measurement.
{"step": "Ta(CH3)3Cl* → Ta(CH3)3* + Cl*", "face": "Al₃Ta(110)", "about": "Part of a network of reactions for the thermal atomic layer deposition of Al3Ta on itself. The slab was cut from the crystal at rev-vdW-DF2's lattice (a = 3.846, c = 8.550 Å), and is 8.1 Å thick, with its lowest 57% of atoms held and Al outermost. In rev-vdW-DF2 it had the lowest surface energy of 23 endings of 9 low-index faces that aren't polar, each in its smallest cell, at chemical potentials midway between those of the film's equilibria with its two neighbouring solids. In rev-vdW-DF2's tests of this slab with Cl, CO and an adatom, a finer k-mesh than the energies' moved an energy of adsorption by up to 0.01 eV (0.7%), a wider cell (where the site was the same) by 0.01 eV (0.6%), and more held layers by 0.04 eV (2.3%), where the percentages are of those energies' mean size.", "method": "Plane-wave PAW DFT in our DFT code. rev-vdW-DF2 made the structures and vibrations, from starts that learned potentials proposed, and r²SCAN+rVV10, optB88-vdW and RPBE are single points on those structures. optB88-vdW is close kin to rev-vdW-DF2, so their agreement shows little, and RPBE has no dispersion, so it binds large fragments too weakly. A star marks what is adsorbed. Each fragment is alone in its cell on a clean face, where a film that grows is crowded and rough. Energies are electronic, with no zero-point energy unless they say so. The slab is Al66Ta18, with its lowest 48 atoms held, in a cell of 1.40 nm² by 25 Å, with a dipole correction. Its k-mesh is 2×2 shifted for structures and 3×3 for energies, which are extrapolated from a Gaussian smearing of 0.2 eV. Each energy had a search for lower electronic states. rev-vdW-DF2's also tested for a magnet, and the other methods have spin only where it found one. Wavenumbers are with the slab held still, so by the reduced mass the stretch of a bond to one of its atoms is too low, by up to about half where that atom is much the lighter. Reactants and products are each at their lowest found, and apart, from runs that aren't among those timed here. Atoms count as bonded within 1.22 times the sum of their covalent radii plus 0.1 Å, and hollows of different stacking aren't told apart.", "search": "The learned potential PET-MAD began 18 scans and 40 guesses with the bonds half made, and refined the lowest, which it also tried at 24 other places. Another learned potential climbed from 32 copies of the lowest tops. DFT tried 3 of the lowest paths, and a lower one may exist. Moves between sites and conformers are taken to be faster than the step. One calculator jumped between all these structures, which is the likely cause of any warning on its trajectory's energy.", "known_errors": ["Against 15 barriers of small molecules on Ru, Rh, Ir and NiAl, derived from measurements (three are those of functionals that match molecular beams, one of them RPBE), the mean absolute error was 0.41 eV (46% of the mean size) in rev-vdW-DF2, 0.50 (55%) in r²SCAN+rVV10, 0.35 (39%) in optB88-vdW and 0.16 (18%) in RPBE. On average rev-vdW-DF2 put the 7 from the gas 0.56 eV (77%) too low, the 5 splittings on the surface 0.29 eV (31%) too low and the 3 recombinations 0.28 eV (22%) too high. In rev-vdW-DF2, 29 differences between them of over 0.2 eV (0.87 on average) were 58% off, and 86% had the right sign. So rev-vdW-DF2 missed our pass mark (0.2 eV and 25%, with differences under 50% off and 85% right in sign). RPBE met it. Trends between faces are barely tested. No measured case had a halogen, a precursor or a large ligand, or was on Mo or a silicide.", "In all 26 whole reactions that were checked against tabulated enthalpies (of metal halides, carbonyls and RuO₄), all four methods put the way from the gaseous precursor to the film too far uphill, by a mean 1.6 to 1.9 eV a molecule (47% to 57% of the mean size). Their spread doesn't show this error, and how it's shared among the steps is unknown.", "A random 162 steps were searched again on PET-MAD alone, about three times as hard and from another seed. In rev-vdW-DF2 its top was over 0.1 eV lower (about 14% of a typical barrier) in 24, and that much higher in 11. Only 10 of the lower ones were converged saddles that lead to the products, and those were at most 0.5 eV lower.", "As a test of the program alone, VASP made r²SCAN+rVV10 single points on the same structures for 1099 steps of smaller fragments without spin. Its barriers differed from our DFT code's by a mean 0.004 eV (0.6% of their mean size), and by at most 0.03."], "outcome": "The top is a saddle that was converged on DFT's forces, with a negative curvature along its mode. DFT relaxations from its two sides gave the structures before and after it. Those could stop at 0.05 eV/Å, so either may be a shelf and no true minimum.", "top_above_the_reactants_eV": {"rev-vdW-DF2": 0.52, "r²SCAN+rVV10": 0.56, "optB88-vdW": 0.49, "RPBE": 0.42, "range": "0.14 eV, 28% of their mean size (0.07 eV without RPBE)"}, "reaction_energy_eV": {"rev-vdW-DF2": 0.33, "r²SCAN+rVV10": 0.39, "optB88-vdW": 0.3, "RPBE": 0.12, "range": "0.27 eV, 95% of their mean size (0.09 eV without RPBE)", "signs": "agree"}, "rates": {"about": "By transition-state theory, at kT/h over the highest in free energy of the top and the two sides, with no tunnelling, diffusion or count of equivalent paths. Where two fragments meet, a constant is per site, and is to be multiplied by both coverages. The adsorbate's atoms vibrate harmonically on a rigid slab, with imaginary modes and those under 50 cm⁻¹ raised to that, which understates the entropy of what is loosely bound.", "°C": [200, 300, 400], "forward": {"rev-vdW-DF2_zero_point_change_to_the_top_eV": -0.03, "rev-vdW-DF2_prefactor_over_the_top_at_300_°C_per_s": "1.1e+13", "log10_rate_constant_per_s": {"rev-vdW-DF2": [7.8, 8.7, 9.4], "r²SCAN+rVV10": [7.4, 8.4, 9.1], "optB88-vdW": [8.1, 9.0, 9.6], "RPBE": [8.9, 9.6, 10.2], "range": [1.5, 1.2, 1.1], "range_without_RPBE": [0.7, 0.6, 0.5]}}, "backward": {"rev-vdW-DF2_zero_point_change_to_the_top_eV": 0.01, "rev-vdW-DF2_prefactor_over_the_top_at_300_°C_per_s": "1.7e+12", "log10_rate_constant_per_s": {"rev-vdW-DF2": [10.1, 10.5, 10.7], "r²SCAN+rVV10": [10.4, 10.7, 10.9], "optB88-vdW": [10.1, 10.5, 10.7], "RPBE": [9.0, 9.5, 9.9], "range": [1.4, 1.2, 1.0], "range_without_RPBE": [0.3, 0.2, 0.2]}}}, "in_rev-vdW-DF2": {"apart": {"Ta(CH3)3Cl*": "Ta to 4 Al and 1 Ta; C to 1 Al (×3); Cl to 1 Al", "Ta(CH3)3*": "Ta to 4 Al and 1 Ta; C to 1 Al (×2)", "Cl*": "Cl to 2 Al"}, "along_the_path": {"before": {"eV_against_the_top_on_the_structures_mesh": -0.52, "parting_Ta1–Cl14_Å": 2.52, "bonded": "Ta to 4 Al and 1 Ta; C to 1 Al (×3); Cl to 1 Al"}, "top": {"eV_against_the_top_on_the_structures_mesh": 0.0, "parting_Ta1–Cl14_Å": 3.53, "bonded": "Ta to 4 Al and 1 Ta; C to 1 Al (×2); Cl to 2 Al"}, "after": {"eV_against_the_top_on_the_structures_mesh": -0.11, "parting_Ta1–Cl14_Å": 4.82, "bonded": "Ta to 4 Al and 1 Ta; C to 1 Al (×2); Cl to 1 Al"}}, "at_the_top": {"bonds_to_the_slab_Å": {"Ta1–Ta(s)": [2.67], "Ta1–Al(s)": [2.73, 2.82, 2.87, 3.08], "C2–Al(s)": [2.31], "C10–Al(s)": [2.14], "Cl14–Al(s)": [2.47, 2.53]}, "own_bonds_Å": {"Ta1–C2": 2.23, "Ta1–C6": 2.25, "Ta1–C10": 2.46}, "bader_charge_e": -1.83, "bader_charges_e": {"Ta1": 0.83, "C2": -0.71, "C6": -0.43, "C10": -0.7, "Cl14": -0.85}, "work_function_eV": {"clean": 4.01, "with_it": 3.92}, "d_band_centre_of_the_bonded_atoms_when_clean_eV": 0.47, "largest_move_of_a_slab_atom_Å": 0.17, "wavenumbers_cm-1": "57i 54 73 92 116 123 154 162 183 185 197 212 256 299 318 384 391 443 534 558 582 591 678 690 1162 1177 1225 1325 1340 1375 1379 1393 1408 2787 2821 2865 2910 2921 2937 2948 2964 2979", "structure_Å": "Ta1 0.00 0.00 1.39; C2 1.47 1.38 2.34; H3 2.19 0.63 2.74; H4 2.01 2.34 2.33; H5 0.65 1.54 3.09; C6 -1.90 0.47 2.50; H7 -2.11 1.54 2.69; H8 -1.80 -0.02 3.49; H9 -2.81 0.04 2.04; C10 -0.82 -2.15 2.27; H11 -1.79 -2.15 2.79; H12 -0.10 -1.66 2.96; H13 -0.44 -3.18 2.24; Cl14 2.83 -1.98 2.13; Ta(s) 0.17 -0.15 -1.26; Al(s) 1.57 -2.27 0.03; Al(s) -1.21 2.07 0.09; Al(s) -1.21 -2.29 0.17; Al(s) 1.52 2.00 0.12; Al(s) 4.27 -2.27 0.07"}}, "run_times": ["a search for a fragment's poses with the learned potential PET-MAD (98 atoms): 1,256 s on 16 vCPUs (Intel Xeon).", "a search for a step's saddles with the learned potential PET-MAD (98 atoms): 1,152 s on 16 vCPUs (AMD EPYC).", "rev-vdW-DF2 search for a saddle and its ends in our DFT code, with the learned potential PET-MAD choosing the steps, 2 runs (98 atoms): 906 to 1,147 s each on 16 vCPUs (AMD EPYC, Intel Xeon).", "rev-vdW-DF2 relaxation of a slab in our DFT code (84 atoms): 35 s on 16 vCPUs (AMD EPYC).", "rev-vdW-DF2 single point on a slab in our DFT code, with a search for lower electronic states, 3 runs (84 to 98 atoms): 18 to 240 s each on 16 vCPUs (AMD EPYC).", "r²SCAN+rVV10 single point on a slab in our DFT code, with a search for lower electronic states, 2 runs (84 to 98 atoms): 126 to 152 s each on 16 vCPUs (AMD EPYC).", "optB88-vdW single point on a slab in our DFT code, with a search for lower electronic states, 2 runs (84 to 98 atoms): 29 to 85 s each on 16 vCPUs (AMD EPYC, Intel Xeon).", "RPBE single point on a slab in our DFT code, with a search for lower electronic states, 2 runs (84 to 98 atoms): 28 to 41 s each on 16 vCPUs (AMD EPYC).", "searches for saddles and their ends with a learned potential, and not DFT (98 atoms): 8 s on one shared H100.", "rev-vdW-DF2 force constants of an adsorbate by finite differences in our DFT code, 3 runs (98 atoms): 432 to 865 s each on 16 vCPUs (AMD EPYC, Intel Xeon)."]}